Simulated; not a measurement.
{"formula": "Zn3In2F8", "space_group": "C2/m", "property": "Seebeck coefficient against doping and temperature", "of": {"carriers": "holes"}, "method": {"name": "Boltzmann equation at a constant relaxation time, on r²SCAN's bands with spin–orbit coupling and without rVV10", "program": "The DFT code and BoltzTraP2 26.3.1", "known_error": "In our only tests with gaps over 1 eV in r²SCAN, on three oxides and TiCoSb, whose gaps reach 2.2 eV, it fell short of all 14 measured coefficients, typically by a third."}, "notes": ["BoltzTraP2 interpolated the bands from 440 k-points that symmetry leaves distinct, and misses further points near the edges by about 1 meV.", "Each mass is that of one parabolic band with as many holes and the same conductivity or Seebeck coefficient.", "The values without an axis are for grains of all orientations side by side. In so low a symmetry the axes are the conductivity's principal ones, which are found anew at each doping and temperature.", "While one sign of carrier conducts, the coefficient depends on how the relaxation time changes with energy, and not on its length. The second set of values has scattering in proportion to the density of states, which in doped crystals missed measurements by more, nearly always falling short, and sometimes had the wrong sign.", "The highest power factor is sought among the dopings of 10¹⁷ to 10²¹ per cm³ that give the coefficient the carriers' own sign, and leave the Fermi level within 0.5 eV of the gap.", "Doping only moves the Fermi level in the static crystal's bands, which is crude at 10²¹ per cm³. Phonon drag and polarons are left out, and whether the crystal can be so doped or so heated isn't calculated.", "The remaining notes are on the crystal's structure and ground state.", "The gap of a halide in r²SCAN+rVV10 is typically 25 to 35% too narrow, by our tests."], "structure": {"cell": {"a": 14.21, "b": 6.067, "c": 5.247, "beta": 108.76}, "sites": [["Zn", "2a", 0, 0, 0], ["Zn", "4h", 0, 0.257, 0.5], ["In", "4i", 0.3077, 0, 0.8385], ["F", "4i", 0.0761, 0, 0.399], ["F", "4i", 0.4137, 0, 0.5643], ["F", "8j", 0.0788, 0.2413, 0.8953]], "relaxed_in": "r²SCAN+rVV10", "starting_structure": "a calculated one from the Alexandria database"}, "values": {"net_doping_per_cm3": [1e+18, 1e+19, 1e+20, 1e+21], "seebeck_coefficient_microvolt_per_K": {"300 K": [609, 410, 216, 59], "600 K": [683, 485, 288, 106], "900 K": [724, 525, 328, 137]}, "seebeck_coefficient_with_scattering_by_density_of_states_microvolt_per_K": {"300 K": [577, 379, 187, 33], "600 K": [648, 450, 253, 75], "900 K": [689, 490, 293, 105]}, "seebeck_coefficient_by_axis_microvolt_per_K": {"best conducting": {"300 K": [609, 411, 217, 66], "600 K": [690, 491, 295, 117], "900 K": [735, 537, 339, 151]}, "second": {"300 K": [603, 405, 209, 47], "600 K": [669, 470, 273, 89], "900 K": [705, 506, 308, 116]}, "third": {"300 K": [632, 434, 239, 69], "600 K": [705, 507, 309, 112], "900 K": [735, 536, 338, 135]}}, "conductivity_over_relaxation_time_1e18_per_ohm_m_s": {"300 K": [0.017, 0.17, 1.6, 14], "600 K": [0.015, 0.15, 1.5, 13], "900 K": [0.013, 0.13, 1.3, 12]}, "conductivity_over_relaxation_time_by_axis_1e18_per_ohm_m_s": {"best conducting": {"300 K": [0.023, 0.23, 2.3, 21], "600 K": [0.022, 0.22, 2.1, 20], "900 K": [0.02, 0.2, 2.0, 19]}, "second": {"300 K": [0.022, 0.22, 2.1, 16], "600 K": [0.018, 0.18, 1.8, 14], "900 K": [0.015, 0.15, 1.5, 12]}, "third": {"300 K": [0.0048, 0.048, 0.49, 5.7], "600 K": [0.0053, 0.053, 0.53, 5.3], "900 K": [0.0051, 0.051, 0.51, 4.8]}}, "fermi_level_below_the_valence_band_top_eV": {"300 K": [-0.12, -0.06, 0.0, 0.14], "600 K": [-0.3, -0.18, -0.05, 0.12], "900 K": [-0.49, -0.31, -0.13, 0.1]}, "conductivity_mass_in_electron_masses": {"300 K": [1.7, 1.7, 1.7, 2.0], "600 K": [1.9, 1.9, 1.9, 2.1], "900 K": [2.1, 2.1, 2.1, 2.4]}, "seebeck_mass_in_electron_masses": {"300 K": [2.4, 2.4, 2.4, 2.0], "600 K": [2.2, 2.2, 2.1, 1.9], "900 K": [2.0, 2.0, 2.0, 1.8]}, "highest_power_factor_over_relaxation_time_1e10_W_per_m_K2_s": {"300 K": 8.3, "600 K": 17, "900 K": 24}, "doping_at_that_power_factor_per_cm3": {"300 K": 2e+20, "600 K": 4e+20, "900 K": 6e+20}, "seebeck_coefficient_at_that_power_factor_microvolt_per_K": {"300 K": 155, "600 K": 165, "900 K": 177}, "gap_of_these_bands_eV": 2.9}, "ground_state": {"method": "r²SCAN+rVV10", "program": "dft", "energy_above_hull_meV_per_atom": 62, "magnetic_order": "none"}, "notes_on_the_results": {"notes": ["The bands have a gap of 2.90 eV, against a gap of 2.91 eV without spin–orbit coupling.", "Within 0.3 eV of their top, the valence bands have maxima at Γ (one valley)."]}, "run_times": {"this_property": ["r²SCAN single point, 2 runs (13 atoms): 9 s (48 k-points) and 22 s (200 k-points) on 4 vCPUs (AMD EPYC).", "r²SCAN single point with band energies (13 atoms, 48 k-points, bands at 105 k-points): 7 s on 16 vCPUs (AMD EPYC).", "r²SCAN single point with band energies, 2 runs (13 atoms, 48 k-points): 13 s (bands at 30 k-points) and 16 s (bands at 47 k-points) on 4 vCPUs (AMD EPYC).", "r²SCAN+SOC single point with band energies, 3 runs (13 atoms, 48 k-points): from 17 s (bands at 58 k-points) to 40 s (bands at 250 k-points) on 16 vCPUs (AMD EPYC), summing to 90 s.", "BoltzTraP2, band interpolation and Boltzmann transport (13 atoms, 4 bands, 440 irreducible k-points): 5 s on 4 vCPUs (Intel Xeon).", "BoltzTraP2, band interpolation and search for valleys (13 atoms, 4 bands, 440 irreducible k-points): 3 s on 4 vCPUs (Intel Xeon).", "Together these used 30 vCPU-minutes."]}}